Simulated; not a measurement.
{"material": "amorphous SiO₂/largely crystalline HfO₂ with an oxide layer of 50% Ba and 50% Po", "family": "dipole layers between amorphous silica and largely crystalline hafnia", "design": {"dopant": "Ba", "codopant": "Po", "share": 50}, "added_cations_1e14_per_cm2": {"Ba": 3.63, "Po": 3.63}, "method": "Learned potentials made this structure. NEP89 quenched the two films, and PET-MAD relaxed them, and then, with every mass set to 25 u, melted the middle of the stack at 5000 K, held it at 3200 K for 4.5 ps, cooled it to 1400 K in 9 ps and then to 100 K, and relaxed it. r²SCAN at 500 eV (PAW, Γ point, dipole correction) then relaxed it for up to 12 steps, towards 0.12 eV/Å. Atoms tagged 0 stayed where the potentials put them, and those tagged 2 moved as one body. The undoped stacks' and crystalline oxides' values were calculated beforehand in the DFT code, with the same PAW files. A threshold shift is the vacuum step of a blank, which is the same stack with a layer of HfO₂, less this stack's.", "check_against_measurements": "This method missed its check: for six elements, differences between mean shifts were 0.32 V off, where 0.25 was allowed and predicting no change gives 0.44. That supports a large change's direction, and not its size. The other quantities are unchecked. No measured shift was compared for Ba. No measured shift was compared for Po.", "limits": "There is no silicon channel, gate metal or fixed charge, and the layer was put at the interface by hand. The potentials have no explicit long-range electrostatics. PET-MAD's energies favour large dipoles more than r²SCAN's do, so it probably exaggerates differences between layers. The slab's free faces can set its gap. The melt's height is fixed by an assumed volume for each oxide, which the added thickness mostly repeats.", "note": "This is one small glass. Its step scatters from glass to glass by 0.6 to 1.2 V, depending on the layer, so only the mean of many is a prediction. A state's shares are as the DFT code divides it among the atoms, and another division would give other shares.", "zero_of_the_shifts": "The blank only adds HfO₂ to HfO₂, which should shift nothing, yet its vacuum step lies 0.26 ± 0.05 V from that of the stack with no layer, for an unknown cause. So the zero of these shifts is unsure by about that much, and those from the blank were mostly more negative than the measured ones.", "threshold_shift_of_all_cells_V": {"mean": -1.152, "standard_error": 0.073, "cells": 127, "mean_from_the_stack_with_no_layer": -0.888}, "r2SCAN": {"vacuum_step_hafnia_less_silica_eV": -0.888, "slab_gap_eV": 3.004, "highest_filled_state_shares": {"O": 0.95, "Si": 0.01, "Hf": 0.02, "Ba": 0.02, "Po": 0.0}, "lowest_empty_state_shares": {"O": 0.47, "Si": 0.02, "Hf": 0.02, "Ba": 0.01, "Po": 0.49}, "threshold_shift_V": -0.388, "largest_force_left_eV_per_angstrom": 0.177, "dopants": {"Ba": {"effective_coordination_number": 5.04, "oxygen_bond_angstrom": 2.669, "share_of_its_oxygens_on_Si": 0.71, "share_of_its_oxygens_on_Hf": 0.29}, "Po": {"effective_coordination_number": 3.34, "oxygen_bond_angstrom": 2.059, "share_of_its_oxygens_on_Si": 0.46, "share_of_its_oxygens_on_Hf": 0.31}}, "Si_O_Si_bridges": 40, "oxygens_on_one_Si": 16, "O_O_bonds": 0}, "structure_from_the_learned_potentials": {"cell_angstrom": [10.5, 10.5, 30.0], "elements": "O O O O O O Si O Si Si Si O O O O O Si Si Si O O O O O O Si Si Si O O O Si O O O O Si O O O O Si O O O O Si Si O O Si Si O O Si O O O O O Si Si Si Si O O O Si O O O Si O O Hf O O Hf Hf Hf O O O Hf O O O O Hf O O O Hf O O Hf O O O O Hf O Hf O O Hf O O O O O O Hf Hf Hf O Hf Hf O O O Hf Hf O Hf O O O Hf O Hf O O O O O O O O Hf Hf O O Hf Ba O O Po O O Po Po O Ba Ba O O O Ba O Po O O O", "tags": "01000110010010111010110110011101111010000110111101110000110000011010101022221112112112212212212122211122122221112211111112221112121121212122221111111111111111111111", "positions_angstrom": [[2.609, 7.785, 8.381], [7.546, 2.306, 14.795], [5.663, 5.964, 8.598], [4.306, 8.141, 6.433], [8.296, 1.01, 6.27], [9.752, 3.738, 15.29], [9.17, 2.393, 11.209], [8.242, 5.737, 7.593], [5.286, 4.387, 8.532], [2.16, 8.334, 17.726], [10.488, 8.053, 6.547], [6.395, 3.799, 7.523], [4.181, 2.046, 14.467], [2.153, 3.563, 5.813], [5.441, 3.677, 9.976], [1.217, 9.764, 9.627], [4.413, 3.139, 13.316], [8.825, 5.439, 6.107], [1.238, 8.135, 9.242], [3.838, 4.085, 7.87], [5.306, 1.036, 10.491], [9.794, 6.902, 14.841], [0.274, 1.742, 6.103], [7.63, 2.359, 10.695], [2.222, 8.317, 13.79], [6.728, 1.001, 6.6], [0.624, 3.317, 6.347], [2.527, 9.247, 15.025], [7.764, 7.029, 9.851], [9.888, 0.958, 10.889], [6.477, 1.127, 8.228], [5.95, 0.079, 9.342], [1.536, 5.218, 12.765], [7.035, 9.619, 10.029], [7.927, 4.886, 14.015], [6.797, 8.0, 7.617], [0.91, 3.419, 9.479], [1.538, 8.068, 6.029], [9.853, 0.628, 8.298], [2.889, 5.972, 6.358], [6.051, 10.086, 6.176], [2.596, 4.695, 11.72], [1.39, 1.859, 9.514], [4.785, 4.361, 5.453], [5.745, 2.791, 12.43], [1.982, 4.379, 10.213], [3.028, 1.572, 15.537], [0.334, 0.621, 9.592], [9.567, 6.902, 5.809], [10.002, 3.521, 10.344], [7.249, 8.243, 10.91], [8.582, 3.397, 14.178], [9.976, 4.324, 5.777], [4.895, 9.647, 8.498], [7.15, 6.618, 8.41], [6.222, 2.207, 5.616], [3.875, 5.778, 11.626], [1.242, 7.389, 10.619], [7.487, 4.775, 5.344], [0.604, 3.731, 7.902], [3.409, 4.463, 6.336], [5.507, 8.925, 7.179], [6.265, 3.812, 5.902], [6.03, 2.457, 10.878], [5.755, 7.723, 11.384], [0.049, 7.833, 8.199], [0.237, 0.797, 16.74], [2.859, 7.511, 6.798], [2.582, 9.627, 18.637], [9.984, 9.557, 6.198], [8.273, 8.333, 12.077], [9.77, 0.587, 6.691], [8.852, 3.582, 22.642], [1.859, 8.833, 22.649], [7.102, 10.247, 23.127], [3.602, 1.187, 24.656], [0.07, 2.341, 20.246], [3.68, 0.94, 18.905], [1.823, 3.365, 20.436], [5.354, 2.334, 24.23], [3.234, 7.113, 17.641], [5.248, 7.27, 14.042], [3.608, 8.878, 24.607], [8.91, 5.636, 15.954], [2.268, 0.336, 14.789], [1.856, 6.112, 22.839], [7.105, 6.438, 24.651], [0.204, 7.454, 20.895], [7.104, 4.997, 23.126], [1.855, 3.584, 22.645], [0.088, 4.751, 21.03], [5.357, 3.58, 22.643], [3.604, 10.246, 23.131], [1.56, 8.683, 16.261], [8.854, 8.831, 22.645], [7.154, 5.698, 18.794], [0.106, 6.438, 24.654], [5.353, 0.86, 22.842], [7.105, 1.188, 24.652], [5.272, 4.655, 18.866], [10.458, 6.023, 19.33], [3.784, 1.154, 16.885], [8.853, 2.335, 24.227], [3.606, 3.629, 24.601], [2.039, 2.869, 15.792], [1.856, 7.582, 24.231], [1.855, 0.861, 22.841], [0.104, 1.189, 24.654], [3.606, 6.436, 24.652], [8.655, 9.841, 18.929], [0.135, 10.015, 21.0], [0.935, 7.861, 18.679], [0.104, 10.248, 23.13], [3.605, 4.997, 23.125], [9.03, 8.736, 20.538], [2.083, 2.255, 18.625], [5.403, 3.349, 20.472], [3.775, 5.972, 19.34], [7.035, 4.702, 20.905], [8.562, 7.006, 19.601], [3.546, 10.048, 20.98], [5.355, 7.584, 24.227], [1.854, 2.334, 24.229], [0.104, 8.879, 24.605], [5.132, 8.727, 20.534], [5.344, 9.982, 18.977], [7.713, 1.368, 17.454], [8.854, 0.858, 22.839], [1.712, 8.813, 20.54], [5.353, 8.832, 22.642], [7.079, 0.545, 19.21], [7.064, 9.665, 20.975], [5.355, 6.109, 22.837], [3.746, 4.738, 21.003], [7.102, 8.88, 24.602], [8.906, 4.538, 19.032], [7.104, 3.631, 24.603], [7.268, 4.311, 17.009], [0.102, 3.63, 24.6], [0.104, 4.998, 23.127], [8.855, 7.584, 24.23], [8.855, 6.11, 22.84], [5.466, 2.019, 18.82], [8.932, 3.343, 20.606], [3.314, 8.58, 11.605], [10.411, 5.726, 17.27], [5.686, 7.098, 19.451], [6.392, 2.564, 16.523], [7.577, 6.775, 17.052], [7.311, 2.071, 20.534], [0.482, 2.633, 17.208], [5.737, 5.904, 12.655], [6.794, 9.358, 15.747], [9.85, 6.426, 12.181], [9.255, 9.3, 16.325], [3.207, 3.25, 12.246], [3.609, 2.242, 20.561], [4.014, 9.149, 15.654], [1.826, 5.852, 15.175], [4.69, 4.577, 14.027], [5.598, 7.896, 16.046], [3.379, 7.519, 20.55], [9.192, 2.816, 12.77], [1.893, 5.025, 19.188]]}, "structure_after_r2SCAN": {"cell_angstrom": [10.5, 10.5, 30.0], "elements": "O O O O O O Si O Si Si Si O O O O O Si Si Si O O O O O O Si Si Si O O O Si O O O O Si O O O O Si O O O O Si Si O O Si Si O O Si O O O O O Si Si Si Si O O O Si O O O Si O O Hf O O Hf Hf Hf O O O Hf O O O O Hf O O O Hf O O Hf O O O O Hf O Hf O O Hf O O O O O O Hf Hf Hf O Hf Hf O O O Hf Hf O Hf O O O Hf O Hf O O O O O O O O Hf Hf O O Hf Ba O O Po O O Po Po O Ba Ba O O O Ba O Po O O O", "tags": "01000110010010111010110110011101111010000110111101110000110000011010101022221112112112212212212122211122122221112211111112221112121121212122221111111111111111111111", "positions_angstrom": [[2.609, 7.785, 8.381], [7.433, 2.028, 14.634], [5.663, 5.964, 8.598], [4.306, 8.141, 6.433], [8.296, 1.01, 6.27], [9.542, 3.558, 15.188], [9.136, 2.287, 11.137], [8.242, 5.737, 7.593], [5.286, 4.387, 8.532], [1.89, 8.015, 17.484], [10.488, 8.053, 6.547], [6.395, 3.799, 7.523], [3.984, 1.835, 14.29], [2.153, 3.563, 5.813], [5.446, 3.695, 9.983], [1.244, 9.748, 9.598], [4.285, 3.02, 13.25], [8.825, 5.439, 6.107], [1.244, 8.125, 9.229], [3.838, 4.085, 7.87], [5.232, 1.047, 10.448], [9.534, 6.727, 14.677], [0.274, 1.742, 6.103], [7.583, 2.287, 10.661], [1.906, 8.039, 13.509], [6.728, 1.001, 6.6], [0.624, 3.317, 6.347], [2.308, 8.954, 14.736], [7.739, 7.036, 9.864], [9.88, 0.867, 10.85], [6.477, 1.127, 8.228], [5.932, 0.08, 9.345], [1.369, 5.011, 12.72], [6.945, 9.598, 10.099], [7.718, 4.628, 13.84], [6.797, 8.0, 7.617], [0.888, 3.392, 9.468], [1.538, 8.068, 6.029], [9.853, 0.628, 8.298], [2.889, 5.972, 6.358], [6.051, 10.086, 6.176], [2.514, 4.653, 11.698], [1.396, 1.841, 9.508], [4.785, 4.361, 5.453], [5.673, 2.742, 12.41], [1.935, 4.396, 10.167], [2.801, 1.278, 15.299], [0.354, 0.594, 9.571], [9.567, 6.902, 5.809], [9.954, 3.435, 10.294], [7.203, 8.213, 10.971], [8.438, 3.168, 14.048], [9.976, 4.324, 5.777], [4.895, 9.647, 8.498], [7.15, 6.618, 8.41], [6.222, 2.207, 5.616], [3.762, 5.76, 11.735], [1.264, 7.362, 10.591], [7.487, 4.775, 5.344], [0.604, 3.731, 7.902], [3.409, 4.463, 6.336], [5.507, 8.925, 7.179], [6.265, 3.812, 5.902], [5.987, 2.438, 10.859], [5.764, 7.608, 11.489], [0.049, 7.833, 8.199], [0.04, 0.475, 16.498], [2.859, 7.511, 6.798], [2.325, 9.29, 18.396], [9.984, 9.557, 6.198], [8.264, 8.377, 12.101], [9.77, 0.587, 6.691], [8.592, 3.198, 22.373], [1.6, 8.449, 22.38], [6.843, 9.863, 22.858], [3.343, 0.803, 24.387], [-0.186, 1.989, 19.922], [3.428, 0.587, 18.647], [1.57, 3.018, 20.179], [5.094, 1.95, 23.961], [2.974, 6.798, 17.386], [5.738, 7.039, 14.266], [3.348, 8.494, 24.338], [8.606, 5.456, 15.745], [2.072, 0.058, 14.492], [1.596, 5.727, 22.57], [6.846, 6.054, 24.382], [-0.049, 7.095, 20.633], [6.844, 4.613, 22.857], [1.595, 3.199, 22.376], [-0.17, 4.37, 20.761], [5.098, 3.196, 22.374], [3.344, 9.862, 22.862], [1.375, 8.417, 16.008], [8.594, 8.447, 22.376], [6.88, 5.344, 18.569], [-0.154, 6.054, 24.385], [5.093, 0.476, 22.573], [6.845, 0.804, 24.383], [4.999, 4.274, 18.623], [10.183, 5.681, 19.094], [3.524, 0.781, 16.637], [8.594, 1.951, 23.958], [3.346, 3.245, 24.332], [1.796, 2.555, 15.589], [1.597, 7.198, 23.962], [1.595, 0.477, 22.572], [-0.156, 0.805, 24.385], [3.346, 6.052, 24.383], [8.409, 9.461, 18.627], [-0.118, 9.654, 20.726], [0.669, 7.526, 18.421], [-0.155, 9.864, 22.861], [3.345, 4.613, 22.857], [8.775, 8.389, 20.26], [1.845, 1.927, 18.374], [5.151, 2.953, 20.214], [3.502, 5.602, 19.089], [6.767, 4.333, 20.627], [8.285, 6.64, 19.388], [3.299, 9.679, 20.714], [5.096, 7.199, 23.958], [1.595, 1.95, 23.96], [-0.156, 8.495, 24.336], [4.868, 8.363, 20.276], [5.079, 9.583, 18.692], [7.675, 1.319, 17.399], [8.595, 0.474, 22.57], [1.455, 8.454, 20.282], [5.093, 8.448, 22.374], [6.845, 0.159, 18.909], [6.806, 9.317, 20.683], [5.096, 5.725, 22.568], [3.466, 4.369, 20.734], [6.842, 8.496, 24.333], [8.632, 4.181, 18.77], [6.845, 3.247, 24.335], [6.945, 4.097, 16.738], [-0.158, 3.246, 24.332], [-0.156, 4.614, 22.858], [8.595, 7.199, 23.962], [8.596, 5.726, 22.571], [5.222, 1.625, 18.557], [8.669, 2.961, 20.327], [3.353, 8.537, 11.546], [10.106, 5.47, 17.058], [5.402, 6.745, 19.166], [6.275, 2.252, 16.338], [7.272, 6.578, 16.852], [7.053, 1.679, 20.279], [0.259, 2.285, 17.016], [5.684, 5.751, 12.76], [6.496, 9.46, 16.096], [9.877, 6.484, 12.075], [9.024, 9.11, 15.866], [3.147, 3.183, 12.123], [3.359, 1.875, 20.309], [3.855, 8.805, 15.17], [1.564, 5.524, 15.132], [4.551, 4.412, 14.052], [5.408, 7.866, 16.196], [3.117, 7.152, 20.284], [9.159, 2.623, 12.704], [1.627, 4.669, 18.903]]}, "run_times": ["melt and quench of 2 cells with the learned potential PET-MAD, 64 runs (164 atoms): 2,503 to 6,316 s each on 4 vCPUs (AMD EPYC, Intel Xeon).", "r²SCAN relaxation, 127 runs (164 atoms): 469 to 2,619 s each on 16 vCPUs (AMD EPYC, Intel Xeon).", "HSE06 single point, 4 runs (164 atoms): 750 to 1,124 s each on 16 vCPUs (AMD EPYC, Intel Xeon)."]}